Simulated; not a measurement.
{"series": "The N–Ta system: Hall coefficients", "what_changes": "the structure, and the share of Ta where the formulas differ", "about": "These values are gathered from the members' own records, and the series may have further members that aren't given here. A pair of members is compared in the methods that have both. The methods disagree on it if two put it in opposite orders, each by more than any stated margin, and it's otherwise too close to tell if one is within that margin. Signs are counted likewise. A percentage is null where the mean size is within the margin. Agreement between methods doesn't show that they're right.", "quantities": [{"quantity": "the mean weak-field Hall coefficient at 295 K, for equal mean free paths, in 1e-10 m³/C", "methods_and_checks": ["Plane-wave PAW DFT, on perfect crystals at zero pressure, some of which may really be disordered, or stable only at another pressure or temperature. The main method is r²SCAN. Every method takes the main one's 0 K lattice. The transport is semiclassical, and the scattering isn't calculated: all states are assumed to have equal paths. The mean is a third of the Hall tensor's trace, and is negative for electrons. Our Hall coefficients missed their lab check, which was fixed beforehand for equal paths. In 15 nonmagnetic compounds at room temperature, two of them silicides and none an aluminide, the main method's differed from the measured ones by a median 59%, with one sign wrong, and 5 of 14 elements' signs were wrong too. For equal times the compounds' differed by 57%, with no sign wrong. With the phonons' own scattering they differed by 39%, with no sign wrong, in the 14 that gave a value. Most of the measurements are of films or were read off figures, and three doubtful ones were left out. Other studies of three of our worst misses, which we looked for only afterwards, differ from those used by up to tenfold and lie nearer to ours, so these figures may overstate our errors up to twofold."], "members": [{"member": "Ta4N5 (I4/m)", "note": "In HSE06 the program warned of a possible lower state, with a gap or unpaired spins, though true metals can get that warning too. None was searched for. In r²SCAN its ρλ differs 5.3-fold between directions, so a polycrystal's Hall coefficient can lie far from this mean.", "r²SCAN": -6.21, "PBEsol": -5.44, "LAK": -6.55, "HSE06": -7.33, "r²SCAN with spin–orbit coupling": -6.25}, {"member": "Ta5N6 (P6_3/mcm)", "note": "In HSE06 the program warned of a possible lower state, with a gap or unpaired spins, though true metals can get that warning too. None was searched for. For a field along at least one axis, the Hall coefficient's sign depends on the scattering.", "r²SCAN": -4.04, "PBEsol": -5.12, "LAK": -3.83, "HSE06": -3.53, "r²SCAN with spin–orbit coupling": -4.38}, {"member": "TaN (Fm-3m)", "note": "Its lattice has imaginary harmonic phonons at 295 K in r²SCAN, PBEsol and RPBE, of up to 39i meV. Whether the real crystal keeps this structure wasn't calculated. In PBEsol and RPBE the program warned that its phonons hadn't converged with their meshes.", "r²SCAN": -0.443, "PBEsol": -0.446, "LAK": -0.445, "HSE06": -0.449, "r²SCAN with spin–orbit coupling": -0.395}, {"member": "TaN (P-62m)", "note": "The mean Hall coefficient's sign depends on the scattering: r²SCAN's for equal paths is the opposite of that for equal times and the phonons' own scattering in r²SCAN, and so may be wrong. In r²SCAN its bands' parts of the mean Hall coefficient for equal paths nearly cancel, so unequal scattering could change even its sign.", "r²SCAN": -1.41, "PBEsol": -1.4, "LAK": -1.38, "HSE06": -1.38, "r²SCAN with spin–orbit coupling": -1.42}, {"member": "TaN (P-6m2)", "note": "In r²SCAN, PBEsol, LAK, HSE06 and r²SCAN with spin–orbit coupling its Fermi surface is small, so a slight shift of its bands or slight doping could change these values greatly.", "r²SCAN": 123.0, "PBEsol": 109.0, "LAK": 110.0, "HSE06": 111.0, "r²SCAN with spin–orbit coupling": 661.0}, {"member": "Ta2N (P-31m)", "note": "In HSE06 the program warned of a possible lower state, with a gap or unpaired spins, though true metals can get that warning too. None was searched for. In r²SCAN its bands' parts of the mean Hall coefficient for equal paths nearly cancel, so unequal scattering could change even its sign. In r²SCAN its ρλ differs 2.3-fold between directions, so a polycrystal's Hall coefficient can lie far from this mean.", "r²SCAN": -0.07, "PBEsol": -0.362, "LAK": 0.08, "HSE06": 0.158, "r²SCAN with spin–orbit coupling": -0.456}, {"member": "Ta2N (P-3m1)", "r²SCAN": -1.03, "PBEsol": -0.786, "LAK": -0.993, "HSE06": -0.705, "r²SCAN with spin–orbit coupling": -0.567}], "agreement": {"margin": 0.05, "all methods": {"on_each_member's_sign": {"agree": 6, "disagree": 1}, "on_each_pair's_order": {"agree": 20, "disagree": 1}}, "PBEsol against r²SCAN": {"on_each_member's_sign": {"agree": 7, "disagree": 0}, "on_each_pair's_order": {"agree": 21, "disagree": 0}, "mean_difference": -2.05, "mean_absolute_difference_as_percent_of_the_mean_size": 12.0, "mean_absolute_difference_in_changes_between_members_as_percent_of_their_mean_size": 11.9}, "LAK against r²SCAN": {"on_each_member's_sign": {"agree": 6, "disagree": 1}, "on_each_pair's_order": {"agree": 21, "disagree": 0}, "mean_difference": -1.84, "mean_absolute_difference_as_percent_of_the_mean_size": 10.1, "mean_absolute_difference_in_changes_between_members_as_percent_of_their_mean_size": 10.3}, "HSE06 against r²SCAN": {"on_each_member's_sign": {"agree": 6, "disagree": 1}, "on_each_pair's_order": {"agree": 21, "disagree": 0}, "mean_difference": -1.72, "mean_absolute_difference_as_percent_of_the_mean_size": 10.4, "mean_absolute_difference_in_changes_between_members_as_percent_of_their_mean_size": 10.3}, "r²SCAN with spin–orbit coupling against r²SCAN": {"on_each_member's_sign": {"agree": 7, "disagree": 0}, "on_each_pair's_order": {"agree": 20, "disagree": 1}, "mean_difference": 76.8, "mean_absolute_difference_as_percent_of_the_mean_size": 395.9, "mean_absolute_difference_in_changes_between_members_as_percent_of_their_mean_size": 407.7}}}, {"quantity": "the mean weak-field Hall coefficient at 295 K, for equal relaxation times, in 1e-10 m³/C", "methods_and_checks": ["Plane-wave PAW DFT, on perfect crystals at zero pressure, some of which may really be disordered, or stable only at another pressure or temperature. The main method is r²SCAN. Every method takes the main one's 0 K lattice. The transport is semiclassical, and the scattering isn't calculated: all states are assumed to have equal times. The mean is a third of the Hall tensor's trace, and is negative for electrons. Our Hall coefficients missed their lab check, which was fixed beforehand for equal paths. In 15 nonmagnetic compounds at room temperature, two of them silicides and none an aluminide, the main method's differed from the measured ones by a median 59%, with one sign wrong, and 5 of 14 elements' signs were wrong too. For equal times the compounds' differed by 57%, with no sign wrong. With the phonons' own scattering they differed by 39%, with no sign wrong, in the 14 that gave a value. Most of the measurements are of films or were read off figures, and three doubtful ones were left out. Other studies of three of our worst misses, which we looked for only afterwards, differ from those used by up to tenfold and lie nearer to ours, so these figures may overstate our errors up to twofold."], "members": [{"member": "Ta4N5 (I4/m)", "note": "In HSE06 the program warned of a possible lower state, with a gap or unpaired spins, though true metals can get that warning too. None was searched for. In r²SCAN its ρλ differs 5.3-fold between directions, so a polycrystal's Hall coefficient can lie far from this mean.", "r²SCAN": -3.59, "PBEsol": -3.3, "LAK": -3.7, "HSE06": -4.12, "r²SCAN with spin–orbit coupling": -3.46}, {"member": "Ta5N6 (P6_3/mcm)", "note": "In HSE06 the program warned of a possible lower state, with a gap or unpaired spins, though true metals can get that warning too. None was searched for. For a field along at least one axis, the Hall coefficient's sign depends on the scattering.", "r²SCAN": -5.95, "PBEsol": -6.63, "LAK": -5.9, "HSE06": -5.95, "r²SCAN with spin–orbit coupling": -6.37}, {"member": "TaN (Fm-3m)", "note": "Its lattice has imaginary harmonic phonons at 295 K in r²SCAN, PBEsol and RPBE, of up to 39i meV. Whether the real crystal keeps this structure wasn't calculated. In PBEsol and RPBE the program warned that its phonons hadn't converged with their meshes.", "r²SCAN": -0.551, "PBEsol": -0.552, "LAK": -0.55, "HSE06": -0.553, "r²SCAN with spin–orbit coupling": -0.52}, {"member": "TaN (P-62m)", "note": "The mean Hall coefficient's sign depends on the scattering: r²SCAN's for equal paths is the opposite of that for equal times and the phonons' own scattering in r²SCAN, and so may be wrong. In r²SCAN its bands' parts of the mean Hall coefficient for equal paths nearly cancel, so unequal scattering could change even its sign.", "r²SCAN": 3.07, "PBEsol": 3.34, "LAK": 2.83, "HSE06": 3.04, "r²SCAN with spin–orbit coupling": 3.17}, {"member": "TaN (P-6m2)", "note": "In r²SCAN, PBEsol, LAK, HSE06 and r²SCAN with spin–orbit coupling its Fermi surface is small, so a slight shift of its bands or slight doping could change these values greatly.", "r²SCAN": 415.0, "PBEsol": 302.0, "LAK": 550.0, "HSE06": 575.0, "r²SCAN with spin–orbit coupling": 1730.0}, {"member": "Ta2N (P-31m)", "note": "In HSE06 the program warned of a possible lower state, with a gap or unpaired spins, though true metals can get that warning too. None was searched for. In r²SCAN its bands' parts of the mean Hall coefficient for equal paths nearly cancel, so unequal scattering could change even its sign. In r²SCAN its ρλ differs 2.3-fold between directions, so a polycrystal's Hall coefficient can lie far from this mean.", "r²SCAN": -0.862, "PBEsol": -1.05, "LAK": -1.05, "HSE06": -0.981, "r²SCAN with spin–orbit coupling": 0.111}, {"member": "Ta2N (P-3m1)", "r²SCAN": -1.43, "PBEsol": -1.22, "LAK": -1.49, "HSE06": -1.27, "r²SCAN with spin–orbit coupling": -1.26}], "agreement": {"margin": 0.05, "all methods": {"on_each_member's_sign": {"agree": 6, "disagree": 1}, "on_each_pair's_order": {"agree": 20, "disagree": 1}}, "PBEsol against r²SCAN": {"on_each_member's_sign": {"agree": 7, "disagree": 0}, "on_each_pair's_order": {"agree": 21, "disagree": 0}, "mean_difference": -16.2, "mean_absolute_difference_as_percent_of_the_mean_size": 26.6, "mean_absolute_difference_in_changes_between_members_as_percent_of_their_mean_size": 26.8}, "LAK against r²SCAN": {"on_each_member's_sign": {"agree": 7, "disagree": 0}, "on_each_pair's_order": {"agree": 21, "disagree": 0}, "mean_difference": 19.2, "mean_absolute_difference_as_percent_of_the_mean_size": 31.5, "mean_absolute_difference_in_changes_between_members_as_percent_of_their_mean_size": 31.8}, "HSE06 against r²SCAN": {"on_each_member's_sign": {"agree": 7, "disagree": 0}, "on_each_pair's_order": {"agree": 21, "disagree": 0}, "mean_difference": 22.8, "mean_absolute_difference_as_percent_of_the_mean_size": 37.4, "mean_absolute_difference_in_changes_between_members_as_percent_of_their_mean_size": 37.8}, "r²SCAN with spin–orbit coupling against r²SCAN": {"on_each_member's_sign": {"agree": 6, "disagree": 1}, "on_each_pair's_order": {"agree": 20, "disagree": 1}, "mean_difference": 188.0, "mean_absolute_difference_as_percent_of_the_mean_size": 305.9, "mean_absolute_difference_in_changes_between_members_as_percent_of_their_mean_size": 309.2}}}, {"quantity": "the transverse magnetoresistance at 295 K, in 10 T and for a path of 10 nm, in %", "methods_and_checks": ["Plane-wave PAW DFT, on perfect crystals at zero pressure, some of which may really be disordered, or stable only at another pressure or temperature. The main method is r²SCAN. Every method takes the main one's 0 K lattice. The transport is semiclassical, and the scattering isn't calculated: all states are assumed to have equal paths. It's a mean over three axes at right angles, and has no lab check."], "members": [{"member": "Ta4N5 (I4/m)", "note": "In HSE06 the program warned of a possible lower state, with a gap or unpaired spins, though true metals can get that warning too. None was searched for.", "r²SCAN": 0.75, "PBEsol": 0.72, "LAK": 0.77, "HSE06": 0.79, "r²SCAN with spin–orbit coupling": 0.7}, {"member": "Ta5N6 (P6_3/mcm)", "note": "In HSE06 the program warned of a possible lower state, with a gap or unpaired spins, though true metals can get that warning too. None was searched for.", "r²SCAN": 2.3, "PBEsol": 2.1, "LAK": 2.2, "HSE06": 2.2, "r²SCAN with spin–orbit coupling": 1.9}, {"member": "TaN (Fm-3m)", "note": "Its lattice has imaginary harmonic phonons at 295 K in r²SCAN, PBEsol and RPBE, of up to 39i meV. Whether the real crystal keeps this structure wasn't calculated. In PBEsol and RPBE the program warned that its phonons hadn't converged with their meshes.", "r²SCAN": 1.6, "PBEsol": 1.6, "LAK": 1.6, "HSE06": 1.6, "r²SCAN with spin–orbit coupling": 1.3}, {"member": "TaN (P-62m)", "r²SCAN": 0.35, "PBEsol": 0.36, "LAK": 0.34, "HSE06": 0.33, "r²SCAN with spin–orbit coupling": 0.35}, {"member": "TaN (P-6m2)", "note": "In r²SCAN, PBEsol, LAK, HSE06 and r²SCAN with spin–orbit coupling its Fermi surface is small, so a slight shift of its bands or slight doping could change these values greatly.", "r²SCAN": 2.1, "PBEsol": 1.7, "LAK": 1.9, "HSE06": 2.0, "r²SCAN with spin–orbit coupling": 3.7}, {"member": "Ta2N (P-31m)", "note": "In HSE06 the program warned of a possible lower state, with a gap or unpaired spins, though true metals can get that warning too. None was searched for.", "r²SCAN": 0.41, "PBEsol": 0.47, "LAK": 0.36, "HSE06": 0.35, "r²SCAN with spin–orbit coupling": 0.38}, {"member": "Ta2N (P-3m1)", "r²SCAN": 1.5, "PBEsol": 1.4, "LAK": 1.5, "HSE06": 1.4, "r²SCAN with spin–orbit coupling": 1.0}], "agreement": {"margin": 0.01, "all methods": {"on_each_member's_sign": {"agree": 7, "disagree": 0}, "on_each_pair's_order": {"agree": 20, "disagree": 1}}, "PBEsol against r²SCAN": {"on_each_member's_sign": {"agree": 7, "disagree": 0}, "on_each_pair's_order": {"agree": 21, "disagree": 0}, "mean_difference": -0.0943, "mean_absolute_difference_as_percent_of_the_mean_size": 8.9, "mean_absolute_difference_in_changes_between_members_as_percent_of_their_mean_size": 18.8}, "LAK against r²SCAN": {"on_each_member's_sign": {"agree": 7, "disagree": 0}, "on_each_pair's_order": {"agree": 21, "disagree": 0}, "mean_difference": -0.0486, "mean_absolute_difference_as_percent_of_the_mean_size": 4.2, "mean_absolute_difference_in_changes_between_members_as_percent_of_their_mean_size": 9.0}, "HSE06 against r²SCAN": {"on_each_member's_sign": {"agree": 7, "disagree": 0}, "on_each_pair's_order": {"agree": 21, "disagree": 0}, "mean_difference": -0.0486, "mean_absolute_difference_as_percent_of_the_mean_size": 4.7, "mean_absolute_difference_in_changes_between_members_as_percent_of_their_mean_size": 6.9}, "r²SCAN with spin–orbit coupling against r²SCAN": {"on_each_member's_sign": {"agree": 7, "disagree": 0}, "on_each_pair's_order": {"agree": 20, "disagree": 1}, "mean_difference": 0.0457, "mean_absolute_difference_as_percent_of_the_mean_size": 32.0, "mean_absolute_difference_in_changes_between_members_as_percent_of_their_mean_size": 73.1}}}, {"quantity": "the mean weak-field Hall coefficient at 295 K, for the phonons' own scattering, in 1e-10 m³/C", "methods_and_checks": ["Plane-wave PAW DFT, on perfect crystals at zero pressure, some of which may really be disordered, or stable only at another pressure or temperature. The main method is r²SCAN. The linearised Boltzmann equation was solved at 295 K, at each functional's own 0 K lattice and without spin–orbit coupling, with harmonic phonons and their couplings from density-functional perturbation theory. It leaves out thermal expansion, anharmonicity, defects and all other scattering. The mean is a third of the Hall tensor's trace, and is negative for electrons. Our Hall coefficients missed their lab check, which was fixed beforehand for equal paths. In 15 nonmagnetic compounds at room temperature, two of them silicides and none an aluminide, the main method's differed from the measured ones by a median 59%, with one sign wrong, and 5 of 14 elements' signs were wrong too. For equal times the compounds' differed by 57%, with no sign wrong. With the phonons' own scattering they differed by 39%, with no sign wrong, in the 14 that gave a value. Most of the measurements are of films or were read off figures, and three doubtful ones were left out. Other studies of three of our worst misses, which we looked for only afterwards, differ from those used by up to tenfold and lie nearer to ours, so these figures may overstate our errors up to twofold."], "members": [{"member": "TaN (Fm-3m)", "note": "Its lattice has imaginary harmonic phonons at 295 K in r²SCAN, PBEsol and RPBE, of up to 39i meV. Whether the real crystal keeps this structure wasn't calculated. In PBEsol and RPBE the program warned that its phonons hadn't converged with their meshes. There's no value in r²SCAN, PBEsol and RPBE."}, {"member": "TaN (P-62m)", "r²SCAN": 1.34}, {"member": "TaN (P-6m2)", "note": "In r²SCAN, PBEsol, LAK, HSE06 and r²SCAN with spin–orbit coupling its Fermi surface is small, so a slight shift of its bands or slight doping could change these values greatly.", "r²SCAN": 471.0, "PBEsol": 330.0, "RPBE": 386.0}, {"member": "Ta2N (P-3m1)", "r²SCAN": -1.29, "PBEsol": -0.807, "RPBE": -0.987}], "agreement": {"margin": 0.05, "all methods": {"on_each_member's_sign": {"agree": 2, "disagree": 0}, "on_each_pair's_order": {"agree": 1, "disagree": 0}}, "PBEsol against r²SCAN": {"on_each_member's_sign": {"agree": 2, "disagree": 0}, "on_each_pair's_order": {"agree": 1, "disagree": 0}, "mean_difference": -70.3, "mean_absolute_difference_as_percent_of_the_mean_size": 30.0, "mean_absolute_difference_in_changes_between_members_as_percent_of_their_mean_size": 30.0}, "RPBE against r²SCAN": {"on_each_member's_sign": {"agree": 2, "disagree": 0}, "on_each_pair's_order": {"agree": 1, "disagree": 0}, "mean_difference": -42.3, "mean_absolute_difference_as_percent_of_the_mean_size": 18.1, "mean_absolute_difference_in_changes_between_members_as_percent_of_their_mean_size": 18.1}}}]}